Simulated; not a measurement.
{"subject": "Segregation of Cl in place of Si to the (011) twin boundary of NiSi (MnP type)", "series": ["Guests in place of Si at the (011) twin boundary of NiSi (MnP type), in which the guest changes", "Cl in place of Si at the grain boundaries of NiSi (MnP type), in which the boundary changes"], "method": "Plane-wave PAW r²SCAN, at a cutoff of 480 eV, with no spin–orbit coupling, zero-point energy or entropy. The periodic cell has 160 sites and one guest for every 0.66 nm² of the boundary, 8.3 Å from its images. Its size is fixed, and its second boundary, whose atoms are held, is 14.4 Å away. The learned potential PET-MAD proposed forms at the boundary from 36 starts. r²SCAN relaxed 4 of those forms, mostly the likeliest to be lowest. The perfect crystal, in a cell of 96 sites, was searched likewise. Throughout, the perfect crystal included, the guest replaces one Si atom. It may prefer another sort of site, which isn't compared here. A guest beside a vacancy wasn't tried, and a large one may lie lower there. Relaxations ran to 0.015 eV/Å, looser than the program's default, on 6 k-points with a Gaussian smearing of 0.25 eV. Each energy is a single point on 31 k-points, at a smearing of 0.15 eV, with a search for lower electronic states, extrapolated to no smearing. In those the program solves a few k-points and interpolates to the rest, which isn't its default, and the search's trials take a coarser mesh. The other cells' meshes are about as dense. The other methods are such single points on r²SCAN's lowest structures, scaled to their own volume of NiSi: PBEsol (390 eV, lengths × 0.9978) and RPBE (390 eV, lengths × 1.0162). Neighbours are an element's atoms up to 1.25 times as far as its nearest. A segregation energy is a form's energy less that of the guest's lowest form in the perfect crystal, so a negative one means that the boundary binds it. Whether the guest would dissolve or precipitate isn't tested.", "known_errors": "In our tests on 6 cases in conducting compounds, twice the area moved the lowest segregation energy by 0.03 eV on average (3% of the mean size, and at most 0.05 eV), and the change in the work of separation by 0.02 eV on average (2% of the mean size, and at most 0.03 eV). Harder searches on other potentials found a form over 0.05 eV lower, in the bulk or at the boundary, in 1 of 20 random cases, and on the faces in 1 of 20. The wider cells were of NiAl, RuAl and TiN, the searches were in those, ZrN and TaN, and neither had a silicide or an antisite.", "lab_check": "Too few measurements could be compared to pass or fail our segregation energies in conducting compounds. Against the only one, a loosely measured free energy in NiAl, r²SCAN bound the guest too strongly, by 438% of the measured size.", "clean_boundary": {"method": "r²SCAN", "crystal": "MnP type", "disorientation_deg": 62.13, "energy_J_m2": 0.279, "excess_volume_A": 0.04, "work_of_separation_J_m2": 3.16, "roomiest_hole_radius_A": 1.95, "roomiest_hole_radius_in_the_bulk_A": 1.93, "repeat_in_coincidence_cells": 1, "found_by": "A search of 854 trials on interatomic potentials, ranked by the learned PET-MAD, varied the grains' slide, the boundary's number of atoms and its repeat, at the crystal's composition. r²SCAN relaxed the lowest candidates, and this is the lowest of those that ended soundly, or the simplest that ties with it."}, "in_the_perfect_crystal": [{"form": "in place of Si", "r²SCAN": {"site_without_the_guest": {"neighbours": "6 Ni at a mean 2.34 Å and 4 Si at a mean 2.91 Å", "Voronoi_volume_A3": 12.3}, "guest_to_neighbours_A": {"Ni": [2.22, 2.32, 2.32, 2.54, 2.55, 2.56], "Si": [2.92, 2.92, 2.98, 3.32, 3.32, 3.34, 3.34, 3.35, 3.36, 3.4, 3.58, 3.58]}, "guest_Voronoi_volume_A3": 13.7, "largest_move_of_the_host_A": 0.17, "guest_Bader_charge_e": -0.57}}], "at_the_boundary": [{"form": "in place of Si, 2.0 Å from the plane", "such_places_per_nm2": 12.05, "r²SCAN": {"site_without_the_guest": {"neighbours": "6 Ni at a mean 2.33 Å and 3 Si at a mean 2.82 Å", "Voronoi_volume_A3": 12.2}, "guest_to_neighbours_A": {"Ni": [2.26, 2.26, 2.32, 2.46, 2.57, 2.76], "Si": [2.88, 2.91, 3.01, 3.27, 3.3, 3.34, 3.37, 3.37, 3.43, 3.44, 3.53, 3.57]}, "guest_Voronoi_volume_A3": 13.8, "largest_move_of_the_host_A": 0.36, "guest_Bader_charge_e": -0.58, "segregation_energy_eV": -0.37}}, {"form": "in place of Si, 0.9 Å from the plane", "such_places_per_nm2": 12.05, "r²SCAN": {"site_without_the_guest": {"neighbours": "6 Ni at a mean 2.34 Å and 3 Si at a mean 2.78 Å", "Voronoi_volume_A3": 12.4}, "guest_off_that_site_A": 0.5, "guest_to_neighbours_A": {"Ni": [2.21, 2.26, 2.29, 2.61, 2.62, 2.71], "Si": [2.99, 3.0, 3.01, 3.23, 3.27, 3.32, 3.36, 3.37, 3.39, 3.5, 3.53, 3.57]}, "guest_Voronoi_volume_A3": 14.2, "largest_move_of_the_host_A": 0.39, "guest_Bader_charge_e": -0.55, "segregation_energy_eV": -0.33}}], "lowest_form": {"segregation_energy_eV": {"r²SCAN": -0.37, "PBEsol": -0.35, "RPBE": -0.32}, "agreement": "The methods agree on the sign. In r²SCAN, PBEsol and RPBE the boundary binds the guest. They span 0.05 eV, or 14% of the largest."}, "cohesion": {"method": "The cell is parted at the weakest cut that was found for the clean boundary (others may be as weak) by 13 Å of vacuum, with a dipole correction, and relaxed. The change in the work of separation is the guest's energy on the faces less that in its lowest form at the boundary (Rice and Wang's measure), so a positive one strengthens it and a negative one embrittles it. This is ideal brittle parting, with no plasticity, and it matters only as far as the guest gathers there. r²SCAN relaxed 2 of the potential's forms on the faces.", "lab_check": "Too few measurements could be compared to pass or fail our changes to cohesion in conducting compounds. r²SCAN had the right sign for 0 of 2 guests that mechanical tests find to strengthen NiAl's boundaries, or for 2 of 2 with the guest left where the cut finds it. No other compound was checked.", "with_the_guest_in_its_lowest_form_on_or_just_under_either_face": {"form": "2.0 Å beyond the outermost plane of a face that ends in Si, with one Si site left empty on the other face", "r²SCAN": {"site_without_the_guest": {"neighbours": "4 Ni at a mean 2.29 Å and 1 Si at a mean 2.49 Å"}, "guest_to_neighbours_A": {"Si": [2.07]}, "largest_move_of_the_host_A": 0.23, "guest_Bader_charge_e": -0.77, "change_in_work_function_eV": 0.22, "segregation_energy_eV": -4.18}, "change_in_work_of_separation_eV_per_guest": {"r²SCAN": -3.81, "PBEsol": -3.49, "RPBE": -3.84}, "at_this_coverage": {"r²SCAN": {"J_m2": -0.92, "percent_of_the_clean_work": -29.1}}, "agreement": "The methods agree on the sign. In r²SCAN, PBEsol and RPBE it lowers the work of separation of the boundary. They span 0.35 eV, or 9% of the largest."}, "with_the_guest_left_where_that_cut_finds_it": "the same form"}, "structure": {"about": "The lowest form at the boundary, relaxed in r²SCAN, in Å, from the guest outwards. The boundary is normal to z.", "cell": [[5.111, 6.496, 0.0], [-5.111, 6.496, 0.0], [0.0, 0.0, 28.746]], "atoms": "Cl 0.00 0.00 0.00; Ni -1.35 -1.43 -1.11; Ni -1.45 1.54 -0.80; Ni 1.17 -0.31 1.98; Ni 1.30 -1.94 -0.79; Ni 1.20 1.97 -1.14; Ni -1.51 0.26 2.30; Si 2.09 1.68 1.03; Si 2.16 0.00 -1.94; Si -2.26 -1.65 1.09; Si -0.37 -3.25 0.02; Si 0.28 -1.65 -2.84; Si -0.46 1.66 -2.86; Si -0.36 3.35 0.01; Si 0.26 1.61 2.95; Si -0.47 -1.67 2.96; Si 2.84 -1.65 1.01; Si -2.98 0.00 -1.89; Si -3.03 1.58 1.02; Ni 1.17 -2.95 1.93; Ni -1.40 2.87 1.96; Ni -1.40 -0.32 -3.61; Ni 3.65 1.36 -0.74; Ni 1.14 0.26 -3.97; Ni 3.79 -1.30 -1.11; Ni 3.72 0.28 1.96; Ni 1.16 3.54 2.01; Ni -1.37 -3.61 2.01; Si -2.32 -3.25 -1.91; Ni -3.96 -0.36 1.98; Si -2.31 3.28 -1.93; Si 2.13 0.05 3.92; Ni 1.23 2.92 -3.67; Ni 1.14 -4.59 -1.12; Ni 1.26 4.69 -0.68; Si -4.92 0.09 0.02; Si -3.03 0.08 4.01; Ni -1.35 1.40 4.71; Ni -1.33 -3.00 -3.98; Ni 1.11 -1.87 4.72; Ni 3.72 -0.35 -3.65; Ni 1.22 -3.59 -3.65; Ni -1.44 -1.29 5.04; Si 2.09 -1.69 -4.75; Si -2.28 1.55 -4.75; Ni -1.33 3.52 -4.00; Ni 1.19 1.94 5.05; Si -2.39 -3.17 3.95; Ni -3.96 0.24 -3.97; Si 0.30 4.85 -2.81; Si -2.39 3.31 3.92; Si -0.46 -4.89 -2.84; Si -0.53 4.85 2.92; Si 0.29 -4.88 2.92; Si -0.46 -0.07 -5.70; Si 2.83 1.55 -4.75; Si 0.24 0.01 5.82; Si -3.00 -1.69 -4.75; Ni 3.76 1.40 4.66; Ni 3.67 -1.30 5.04; Si 0.28 3.18 -5.74; Si 0.27 -3.32 -5.72; Si -0.48 -3.23 5.82; Ni 1.08 4.64 4.69; Si -0.48 3.26 5.83; Ni 1.22 1.23 -6.50; Ni 1.19 -4.54 5.07; Ni -1.41 -2.01 -6.50; Ni 1.14 -1.43 -6.83; Ni -1.34 1.82 -6.83; Si 2.08 -1.63 6.79; Si -2.31 1.63 6.79; Si 4.66 -0.07 -5.72; Si 2.81 1.63 6.77; Si -3.04 -1.62 6.77; Si -4.91 0.02 5.83; Ni -3.88 1.23 -6.49; Ni -1.36 -0.32 7.57; Si -2.28 -0.13 -7.63; Ni 1.20 0.27 7.90; Ni -1.41 4.49 -6.49; Ni -3.96 -1.42 -6.83; Si 2.83 -0.13 -7.63; Ni 1.12 2.93 7.56; Ni -1.33 -4.68 -6.83; Ni 1.12 -3.57 7.58; Ni 3.75 -0.32 7.57; Si 2.09 3.12 -7.63; Ni -1.44 -2.98 7.91; Si 2.09 -3.38 -7.63; Si 0.25 1.48 -8.57; Si -0.44 -1.77 -8.58; Ni -1.43 3.51 7.92; Si -0.48 1.56 8.68; Ni -3.92 0.26 7.91; Si 0.24 -1.68 8.68; Ni 1.22 -0.45 -9.34; Si -0.44 4.72 -8.57; Ni -1.32 0.10 -9.73; Ni -1.42 2.79 -9.34; Si -2.31 -0.06 9.65; Si 0.25 4.81 8.68; Si 0.25 -5.02 -8.57; Si -0.48 -4.93 8.68; Si 2.80 -0.07 9.65; Ni -3.89 -0.45 -9.34; Ni -1.41 -3.70 -9.34; Ni 1.12 -3.15 -9.73; Ni 1.12 3.34 -9.73; Si 2.08 3.18 9.65; Si 2.08 -3.31 9.65; Ni 3.79 0.09 -9.73; Ni 1.13 1.24 10.42; Ni -1.35 -2.01 10.42; Si 2.16 1.42 -10.45; Si -2.37 -1.83 -10.45; Ni 1.20 -1.42 10.76; Si -2.95 1.42 -10.45; Si 2.74 -1.82 -10.45; Ni -1.43 1.82 10.76; Ni -3.99 1.24 10.42; Ni -1.35 4.48 10.43; Si 0.30 -0.11 -11.46; Ni -3.91 -1.43 10.76; Si -0.48 -0.13 11.55; Ni -1.43 -4.67 10.76; Si -0.50 3.14 -11.46; Si -0.50 -3.36 -11.46; Si 0.26 3.12 11.55; Si 0.26 -3.37 11.56; Si -4.81 -0.11 -11.46; Si 4.63 -0.13 11.55; Ni -1.38 1.22 -12.41; Ni -1.38 -1.38 -12.41; Ni 1.18 1.86 -12.41; Ni 1.18 -2.03 -12.41; Si 2.10 1.47 12.50; Si -2.32 -1.77 12.50; Si 2.79 -1.77 12.50; Si -3.01 1.48 12.50; Ni 3.73 1.22 -12.41; Ni 3.73 -1.38 -12.41; Ni 1.18 4.47 -12.41; Ni 1.18 -4.63 -12.41; Ni 1.13 -0.45 13.27; Si 2.05 -0.11 -13.36; Ni -1.35 2.79 13.27; Si -3.06 -0.11 -13.36; Ni -1.44 0.10 13.66; Ni -1.35 -3.70 13.27; Ni -3.98 -0.45 13.27; Si -2.26 3.14 -13.36; Si -2.26 -3.36 -13.36; Ni 1.23 -3.15 13.66; Ni 1.23 3.34 13.65; Ni 3.67 0.10 13.66; Si 0.19 1.42 -14.37; Si -0.39 -1.83 -14.37; Si -0.39 4.67 -14.37; Si 0.19 -5.07 -14.37"}, "run_times": ["relaxations with the learned potential PET-MAD, which propose the guest's sites, 3 runs (96 to 160 atoms): 63 to 164 s each on 16 vCPUs (AMD EPYC, Intel Xeon).", "r²SCAN relaxation, 8 runs (96 to 160 atoms): 98 to 424 s each on 8 vCPUs (AMD EPYC, Intel Xeon).", "r²SCAN single point, with a search for lower electronic states, in the DFT code, 2 runs (96 atoms): 336 to 565 s each on 8 vCPUs (AMD EPYC).", "PBEsol stresses of the perfect crystal, for its lattice, in the DFT code (8 atoms): 54 s on 16 vCPUs (AMD EPYC).", "PBEsol single point, with a search for lower electronic states, in the DFT code, 2 runs (96 atoms): 232 to 244 s each on 8 vCPUs (AMD EPYC).", "RPBE stresses of the perfect crystal, for its lattice, in the DFT code (8 atoms): 49 s on 16 vCPUs (AMD EPYC).", "RPBE single point, with a search for lower electronic states, in the DFT code, 2 runs (96 atoms): 263 to 288 s each on 8 vCPUs (AMD EPYC).", "r²SCAN single point, with a search for lower electronic states, in the DFT code, 3 runs (160 atoms): 39 to 86 s each on one H200.", "r²SCAN single point, with a search for lower electronic states, in the DFT code, 2 runs (160 atoms): 836 to 838 s each on 16 vCPUs (AMD EPYC).", "PBEsol single point, with a search for lower electronic states, in the DFT code (160 atoms): 350 s on 16 vCPUs (Intel Xeon).", "PBEsol single point, with a search for lower electronic states, in the DFT code, 3 runs (160 atoms): 21 to 30 s each on one H200.", "RPBE single point, with a search for lower electronic states, in the DFT code (160 atoms): 445 s on 16 vCPUs (AMD EPYC).", "RPBE single point, with a search for lower electronic states, in the DFT code, 3 runs (160 atoms): 26 to 37 s each on one H200.", "r²SCAN relaxation (160 atoms): 13 s on one H200.", "r²SCAN relaxation, 3 runs (160 atoms): 211 to 338 s each on 16 vCPUs (AMD EPYC)."]}